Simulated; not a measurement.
{"formula": "BiMn(AsO4)2", "space_group": "I-4m2", "property": "band gap", "method": {"name": "HSE06, without phonons or spin–orbit coupling", "program": "dft", "known_error": "In our tests HSE06 left no gap in two magnets that are measured to have one of about 1 eV or more."}, "notes": ["The calculation keeps the crystal's symmetry, so it could miss a gap that needs orbitals or charges to order, or atoms to pair.", "The remaining notes are on the crystal's structure and ground state.", "r²SCAN+U can choose the wrong magnetic order, or give one to a crystal that really has none."], "caution": "Some of these results are doubtful; see the notes after them.", "values": {"band_gap_eV": 0.0, "sizes_of_the_largest_moments_within_atomic_spheres_μB": {"Mn": 4.33}}, "structure": {"cell": {"a": 6.959, "c": 6.299}, "sites": [["Bi", "2a", 0, 0, 0], ["Mn", "2c", 0, 0.5, 0.25], ["As", "2b", 0, 0, 0.5], ["As", "2d", 0, 0.5, 0.75], ["O", "8i", 0.1856, 0, 0.6756], ["O", "8i", 0.3211, 0, 0.0685]], "relaxed_in": "r²SCAN+U (U = 1.7 eV on Mn)", "starting_structure": "a calculated one from the Alexandria database"}, "ground_state": {"method": "r²SCAN+U", "program": "dft", "energy_above_hull_meV_per_atom": 146, "band_gap_eV": 0.0, "band_gap_with_spin_orbit_eV": 0.0, "magnetic_order": "ferromagnetic", "kind_of_order_is_decided_in_this_method": false}, "notes_on_the_results": {"notes": ["It isn't counted as a half-metal in HSE06: the minority spin has a gap of 4.37 eV, but the Fermi level lies at or beyond its lower edge.", "HSE06's run for the gap ends with other moments than the ground state's: the net moment per formula unit goes from 4.67 to 4.32 μB.", "The remaining notes are on the crystal's structure and ground state.", "The magnetic order is undecided, since the lowest states are too close to rank with confidence.", "The ground state's Fermi level lies about 0.5 eV below a gap of about 3.5 eV, with 1 hole between them for every 12 atoms.", "The crystal comes out as a metal with its U, which suits insulators: a U favours moments, and an order of charges or orbitals that would open a gap can be missed."]}, "run_times": {"this_property": ["HSE06 single point with band energies, 2 runs (12 atoms, 5×5×5 k-mesh, bands at 11 k-points, spin-polarised): 76 to 86 s each on 16 vCPUs (AMD EPYC).", "PBEsol+U single point, 2 runs (12 atoms, 3×3×3 k-mesh, spin-polarised): 7 s each on 4 vCPUs (AMD EPYC).", "PBEsol+U search for the lowest filling of the orbitals (12 atoms, 3×3×3 k-mesh, spin-polarised, light settings): 6 s on 4 vCPUs (AMD EPYC).", "Together these used 45 vCPU-minutes."]}}